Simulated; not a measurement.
{"formula": "Co(OH)F", "space_group": "R3m", "property": "magnetic ground state among collinear orders", "method": {"name": "r²SCAN+U+rVV10 (U = 2.3 eV on Co)", "program": "dft", "known_error": "On oxides and halides with a U in our tests, it told rightly whether a magnet has a net moment or is an antiferromagnet in 158 of 184, missed measured ordered moments by 0.3 μB on average, and gave an order to 10 of 11 that really have none. Its competing phases and elements may have used any of our builds. Put on one zero, their energies agreed within 0.13 meV per atom in nine of ten, but about one magnetic run in fifty ended in another state."}, "notes": ["The moments are spins alone, and a site's is that within a sphere whose radius is about 0.4 of its atom's shortest bond.", "In our tests on oxides, the gap in r²SCAN with a U missed measured ones by 0.5 eV on average, and was about as often too wide as too narrow."], "caution": "Some of these results are doubtful; see the notes after them.", "structure": {"cell": {"a": 3.162, "c": 14.069}, "sites": [["Co", "3a", 0, 0, 0], ["O", "3a", 0, 0, 0.396], ["H", "3a", 0, 0, 0.4654], ["F", "3a", 0, 0, 0.5861]], "relaxed_in": "r²SCAN+U+rVV10 (U = 2.3 eV on Co)", "starting_structure": "a calculated one from the Alexandria database"}, "values": {"magnetic_order": "antiferromagnetic", "kind_of_order_is_decided_in_this_method": false, "net_moment_μB_per_formula_unit": 0.0, "site_moments_μB": {"Co": [2.61, -2.61], "O": [0.05, -0.05], "F": [0.06, -0.06]}, "list_of_orders": [{"order": "the ground state's order (spins opposed in none of the Co–Co pairs at 3.16 Å and all at 5.03 Å)", "energy_meV_per_magnetic_atom": -0.5}, {"order": "spins opposed in none of the Co–Co pairs at 3.16 Å and half at 5.03 Å", "energy_meV_per_magnetic_atom": -0.2}, {"order": "parallel spins", "energy_meV_per_magnetic_atom": 0}, {"order": "spins opposed in 1/3 of the Co–Co pairs at 3.16 Å and 5/6 at 5.03 Å", "energy_meV_per_magnetic_atom": 1.0}]}, "ground_state": {"method": "r²SCAN+U+rVV10", "program": "dft", "energy_above_hull_meV_per_atom": 12}, "notes_on_the_results": {"notes": ["By their coarse meshes of k-points, the list's energies can be several meV off.", "The crystal lies 12 meV per atom above another structure of this formula, one from our own calculations in space group Pmn2_1.", "The magnetic order is undecided, since the lowest states are too close to rank with confidence. One of them has a net moment of 3.0 μB per formula unit, and the values are for another. Spins are parallel out to 3.16 Å, and opposed in all of the Co–Co pairs at 5.03 Å and in none at 5.48 Å. The spins form alternating (001) layers, 4.7 Å apart.", "This is the lowest state found from ten collinear starts. The list's distances and energies, per Co, are from rougher runs with fewer k-points, on the structure relaxed from parallel spins. With the two compared states relaxed and with the full k-points, this state lies 0.5 meV per Co below parallel spins. The gap depends on the order: in r²SCAN+U+rVV10 and on the same k-points, another state, with a net moment of 3.0 μB per formula unit, has a gap that is 0.07 eV narrower. The list leaves out further states, from +1.5 up.", "The electrons with a U may settle in several states, and this is the lowest that a search found in this cell."]}}